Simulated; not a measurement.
{"material": "amorphous Ge₀.₉Ga₀.₁O₁.₉₅ on 4H-SiC", "family": "amorphous insulators on GaN and silicon carbide", "design": {"channel": "4H-SiC", "host": "Ge", "guest": "Ga", "share": 0.1, "nitrogen": 0}, "what": "one cell of amorphous Ge₀.₉Ga₀.₁O₁.₉₅", "formula": "Ga4Ge35O76", "method": "Quenched from the melt with the learned potential PET-MAD, which also gave the vibrations, and relaxed with its cell in r²SCAN (our DFT code). The gap with vibrations is from one snapshot, so its difference from the gap at rest is noisy. A gap is at Γ. It passes over one filled level for every 20 anions, and up to as many empty ones that are spread over fewer than ten atoms. The optical permittivity is from r²SCAN in VASP.", "check_against_measurements": {"summary": "Barriers for holes were compared with 18 photoemission values from three groups, mostly of simple oxides on GaN. A change of insulator within one group's values was 0.63 eV off, against 1.03 eV for predicting no change, but among the metal oxides alone it was hardly better than predicting no change. Barriers for electrons failed the same check (1.6 eV off, no better than no change), and oxynitrides, the interface's own dipole and the other properties are unchecked.", "properties": {"barrier for holes": {"bar": "missed, with an error in a change of 0.63 eV, where 0.5 was allowed and predicting no change gives 1.03", "least_change_taken_as_resolved": "0.65 eV"}}, "failed": {"barrier for electrons": "an error in a change of 1.63 eV, against a bar of 0.50 and 1.60 for predicting no change"}}, "known_limit": "Against 12 measured cases on GaN and SiC, ten of this method's conduction edges were within about 0.8 eV, as often high as low. MgO's was about 3 eV too low, and that of an oxide of Al and Ti 1.5 eV too high. So a change in the barrier for electrons between insulators was no better than predicting none.", "caveats": ["By our own rule, a cell is partly crystallised if its cations' strongest Bragg peak is over half a perfect crystal's. Glassy ones have 0.15 to 0.4 of it, and some lie between.", "The hybrid's gaps of these glasses can miss those of real films by about 2 eV either way. Silica's is 9.9 eV against a measured 8.9 (Afanas'ev and Stesmans, 2000), and MgO's barriers on GaN are 2.3 eV for holes and 0.1 for electrons, against a measured 1.2 and 2.8 (Supardan and colleagues, 2019)."], "quench_ps": 13.8, "partly_crystallised": false, "density_g_cm3": 3.422, "optical_permittivity_zz": 2.463, "gap_ev": {"r2scan": 3.232, "hse06": 4.404, "dielectric_dependent_pbe0": 6.805, "dielectric_dependent_pbe0_with_vibrations": 6.36}, "cations": {"Ga": {"anions_around": 4.25, "median_bond_angstrom": 1.848}, "Ge": {"anions_around": 4.057, "median_bond_angstrom": 1.752}}, "largest_force_left_ev_angstrom": 0.045, "structure_from_learned_potential": {"lattice_angstrom": [[12.495, 0.0, 0.0], [0.0, 12.495, 0.0], [0.0, 0.0, 12.495]], "sites_fractional": [["O", 0.6538, 0.4511, 0.1572], ["O", 0.2345, 0.0053, 0.7537], ["O", 0.4932, 0.704, 0.3397], ["O", 0.6719, 0.1996, 0.4428], ["Ge", 0.8693, 0.3067, 0.2613], ["O", 0.6525, 0.14, 0.9281], ["O", 0.9471, 0.6888, 0.0065], ["Ge", 0.1642, 0.8487, 0.957], ["Ge", 0.6813, 0.7752, 0.5784], ["Ge", 0.758, 0.3978, 0.0752], ["O", 0.8837, 0.0799, 0.9184], ["Ge", 0.5131, 0.1279, 0.9084], ["Ge", 0.5936, 0.7092, 0.8054], ["O", 0.3359, 0.6136, 0.8373], ["Ge", 0.7961, 0.1353, 0.4384], ["O", 0.8891, 0.7869, 0.3918], ["Ge", 0.7633, 0.1081, 0.8473], ["Ge", 0.5005, 0.9485, 0.5377], ["Ge", 0.479, 0.9249, 0.169], ["Ge", 0.9648, 0.3887, 0.6119], ["O", 0.7941, 0.8713, 0.5884], ["O", 0.7511, 0.6542, 0.5446], ["O", 0.4432, 0.2352, 0.5278], ["O", 0.3699, 0.8473, 0.1968], ["Ge", 0.3701, 0.6756, 0.7184], ["Ge", 0.2888, 0.9102, 0.6682], ["O", 0.4645, 0.0136, 0.8403], ["O", 0.269, 0.6372, 0.2398], ["O", 0.0111, 0.5179, 0.5842], ["O", 0.5383, 0.4335, 0.8883], ["O", 0.9865, 0.4482, 0.9671], ["Ga", 0.8097, 0.885, 0.7435], ["O", 0.8433, 0.5056, 0.133], ["O", 0.1848, 0.8413, 0.6063], ["O", 0.4689, 0.2259, 0.8166], ["O", 0.0605, 0.5684, 0.1771], ["Ge", 0.8017, 0.6773, 0.4132], ["Ge", 0.979, 0.0512, 0.5966], ["O", 0.7226, 0.63, 0.3045], ["O", 0.3006, 0.8776, 0.9393], ["O", 0.2627, 0.1628, 0.1551], ["O", 0.0799, 0.9629, 0.9424], ["O", 0.2716, 0.3841, 0.5283], ["O", 0.1051, 0.1084, 0.5952], ["Ge", 0.4361, 0.8974, 0.9166], ["O", 0.5788, 0.0558, 0.5833], ["O", 0.8958, 0.8218, 0.8362], ["O", 0.4703, 0.0575, 0.2185], ["O", 0.9602, 0.6011, 0.7973], ["O", 0.5996, 0.8683, 0.2171], ["O", 0.4549, 0.1841, 0.0233], ["Ge", 0.7487, 0.3182, 0.687], ["Ge", 0.2542, 0.5164, 0.8962], ["O", 0.7258, 0.9967, 0.7748], ["O", 0.1136, 0.7595, 0.8588], ["O", 0.9537, 0.9938, 0.7249], ["O", 0.048, 0.308, 0.5309], ["O", 0.2143, 0.3975, 0.1923], ["O", 0.8767, 0.1941, 0.3402], ["O", 0.3713, 0.9786, 0.579], ["Ga", 0.1966, 0.6611, 0.1211], ["Ge", 0.2267, 0.7373, 0.5205], ["O", 0.5241, 0.7894, 0.894], ["Ga", 0.3553, 0.7384, 0.2955], ["O", 0.7938, 0.4053, 0.3282], ["O", 0.0829, 0.1505, 0.816], ["O", 0.411, 0.398, 0.6983], ["O", 0.5089, 0.646, 0.7123], ["O", 0.2945, 0.6435, 0.6054], ["O", 0.1925, 0.2546, 0.3601], ["O", 0.1967, 0.5656, 0.0102], ["O", 0.8668, 0.1308, 0.5617], ["O", 0.9707, 0.3762, 0.7497], ["Ge", 0.4077, 0.1602, 0.1517], ["Ge", 0.5714, 0.8163, 0.3443], ["Ge", 0.0952, 0.4493, 0.2384], ["Ge", 0.0299, 0.5747, 0.4596], ["O", 0.5514, 0.829, 0.5928], ["O", 0.6667, 0.6155, 0.8808], ["Ge", 0.9781, 0.7183, 0.8738], ["Ge", 0.8567, 0.9023, 0.4601], ["O", 0.151, 0.7924, 0.0822], ["Ge", 0.003, 0.0399, 0.8567], ["O", 0.8103, 0.2824, 0.1342], ["Ge", 0.1774, 0.127, 0.7151], ["O", 0.1098, 0.4693, 0.3857], ["O", 0.3659, 0.8167, 0.7398], ["O", 0.3033, 0.791, 0.4231], ["Ge", 0.354, 0.305, 0.6119], ["Ge", 0.7472, 0.5095, 0.2467], ["O", 0.2684, 0.2279, 0.6919], ["Ge", 0.4343, 0.3598, 0.8329], ["O", 0.1546, 0.4792, 0.8051], ["O", 0.0006, 0.3473, 0.2356], ["O", 0.3273, 0.3965, 0.9144], ["O", 0.407, 0.2758, 0.2383], ["O", 0.8001, 0.2237, 0.7748], ["O", 0.7516, 0.4046, 0.9404], ["O", 0.4943, 0.9512, 0.0327], ["Ge", 0.6644, 0.4786, 0.8567], ["O", 0.7815, 0.0016, 0.3976], ["O", 0.1079, 0.6855, 0.4656], ["O", 0.9099, 0.5808, 0.3921], ["Ge", 0.5756, 0.19, 0.547], ["Ge", 0.0183, 0.4782, 0.8349], ["Ga", 0.9672, 0.5587, 0.059], ["O", 0.5103, 0.9321, 0.4009], ["O", 0.6969, 0.7689, 0.7268], ["O", 0.9813, 0.9512, 0.5], ["Ge", 0.2654, 0.2757, 0.2399], ["O", 0.721, 0.4472, 0.7345], ["O", 0.6233, 0.2752, 0.6455], ["O", 0.6874, 0.7969, 0.4253], ["O", 0.8349, 0.3493, 0.5794], ["Ge", 0.1594, 0.3463, 0.4582]]}, "structure_after_r2scan": {"lattice_angstrom": [[12.154, 0.21, 0.201], [0.21, 12.633, 0.142], [0.201, 0.142, 12.768]], "sites_fractional": [["O", 0.6528, 0.4651, 0.1607], ["O", 0.2333, 0.0034, 0.7512], ["O", 0.4968, 0.6998, 0.3405], ["O", 0.6767, 0.2072, 0.445], ["Ge", 0.8728, 0.3166, 0.2653], ["O", 0.6442, 0.131, 0.9272], ["O", 0.9419, 0.6913, 0.0059], ["Ge", 0.1614, 0.8413, 0.9544], ["Ge", 0.6879, 0.7763, 0.5753], ["Ge", 0.7615, 0.4076, 0.0802], ["O", 0.8761, 0.0651, 0.9136], ["Ge", 0.5024, 0.1228, 0.9085], ["Ge", 0.5997, 0.7046, 0.7991], ["O", 0.3416, 0.6121, 0.8366], ["Ge", 0.8043, 0.1391, 0.4374], ["O", 0.8995, 0.7924, 0.3888], ["Ge", 0.7574, 0.1014, 0.8433], ["Ge", 0.5007, 0.9466, 0.5285], ["Ge", 0.4776, 0.9126, 0.1627], ["Ge", 0.9612, 0.3922, 0.6193], ["O", 0.7987, 0.8726, 0.5824], ["O", 0.7594, 0.6577, 0.537], ["O", 0.4439, 0.2376, 0.5331], ["O", 0.3688, 0.8334, 0.1918], ["Ge", 0.3732, 0.6755, 0.7179], ["Ge", 0.2872, 0.9085, 0.6659], ["O", 0.4575, 0.0117, 0.8426], ["O", 0.2687, 0.6338, 0.2401], ["O", 0.9989, 0.521, 0.5863], ["O", 0.5289, 0.4276, 0.8953], ["O", 0.9877, 0.4555, 0.9652], ["Ga", 0.8095, 0.8871, 0.7354], ["O", 0.8481, 0.511, 0.1319], ["O", 0.1828, 0.8421, 0.6076], ["O", 0.4599, 0.2245, 0.8211], ["O", 0.062, 0.5733, 0.1784], ["Ge", 0.806, 0.6871, 0.4048], ["Ge", 0.9863, 0.0489, 0.5928], ["O", 0.7306, 0.6434, 0.2969], ["O", 0.3026, 0.8625, 0.9378], ["O", 0.2504, 0.1672, 0.1685], ["O", 0.0805, 0.9592, 0.9361], ["O", 0.2745, 0.392, 0.5349], ["O", 0.1132, 0.1073, 0.592], ["Ge", 0.4386, 0.8926, 0.9152], ["O", 0.5827, 0.0494, 0.5658], ["O", 0.8889, 0.8297, 0.8381], ["O", 0.4593, 0.0416, 0.2118], ["O", 0.9465, 0.6102, 0.7994], ["O", 0.6021, 0.8607, 0.214], ["O", 0.4355, 0.1714, 0.0214], ["Ge", 0.7443, 0.308, 0.6919], ["Ge", 0.2488, 0.5239, 0.8953], ["O", 0.7212, 0.0006, 0.7631], ["O", 0.1117, 0.7565, 0.8589], ["O", 0.9568, 0.9893, 0.7187], ["O", 0.0527, 0.3132, 0.5416], ["O", 0.2252, 0.4043, 0.2056], ["O", 0.8855, 0.2034, 0.3422], ["O", 0.3684, 0.9781, 0.5752], ["Ga", 0.197, 0.6615, 0.1237], ["Ge", 0.2266, 0.7374, 0.5251], ["O", 0.5305, 0.787, 0.8863], ["Ga", 0.3543, 0.7308, 0.2962], ["O", 0.793, 0.4171, 0.3284], ["O", 0.0737, 0.1466, 0.809], ["O", 0.4102, 0.3971, 0.7034], ["O", 0.5167, 0.6456, 0.7083], ["O", 0.3007, 0.6453, 0.6073], ["O", 0.2023, 0.2599, 0.3728], ["O", 0.1932, 0.5725, 0.0107], ["O", 0.8713, 0.1305, 0.5588], ["O", 0.9678, 0.3856, 0.7547], ["Ge", 0.3982, 0.1496, 0.1517], ["Ge", 0.5723, 0.812, 0.3411], ["Ge", 0.0998, 0.4585, 0.2473], ["Ge", 0.0287, 0.5783, 0.4653], ["O", 0.5533, 0.8298, 0.5891], ["O", 0.6669, 0.6068, 0.8753], ["Ge", 0.9707, 0.7222, 0.8746], ["Ge", 0.8691, 0.9061, 0.4575], ["O", 0.1457, 0.7903, 0.0802], ["Ge", 0.0005, 0.0324, 0.8491], ["O", 0.8171, 0.2935, 0.1415], ["Ge", 0.1769, 0.127, 0.7119], ["O", 0.1136, 0.4746, 0.392], ["O", 0.3655, 0.8145, 0.737], ["O", 0.2986, 0.7856, 0.4202], ["Ge", 0.3544, 0.3092, 0.6184], ["Ge", 0.7477, 0.5208, 0.2448], ["O", 0.2633, 0.2315, 0.6942], ["Ge", 0.4268, 0.3581, 0.8366], ["O", 0.1511, 0.501, 0.8017], ["O", 0.0081, 0.3568, 0.2434], ["O", 0.3128, 0.3973, 0.9137], ["O", 0.4131, 0.2622, 0.2337], ["O", 0.8029, 0.2186, 0.7805], ["O", 0.7485, 0.4036, 0.9485], ["O", 0.4968, 0.9386, 0.0288], ["Ge", 0.6584, 0.4708, 0.8617], ["O", 0.7936, 0.0083, 0.396], ["O", 0.1038, 0.6865, 0.4823], ["O", 0.9168, 0.5876, 0.3868], ["Ge", 0.5785, 0.186, 0.5476], ["Ge", 0.0115, 0.4879, 0.8333], ["Ga", 0.9763, 0.5628, 0.0578], ["O", 0.5043, 0.9259, 0.3957], ["O", 0.7037, 0.7669, 0.7205], ["O", 0.9942, 0.9511, 0.4988], ["Ge", 0.2682, 0.2772, 0.2483], ["O", 0.7071, 0.4333, 0.7393], ["O", 0.6238, 0.2521, 0.6547], ["O", 0.6905, 0.7996, 0.4204], ["O", 0.8337, 0.3457, 0.5876], ["Ge", 0.1647, 0.3524, 0.4654]]}, "run_times": ["r²SCAN and HSE06 on the channel's crystal in our DFT code (8 atoms): 8 s on 16 vCPUs (Intel Xeon).", "melt, quench and vibrations of the glass with PET-MAD, 6 runs (115 atoms): 2,161 to 2,364 s each on 4 vCPUs (AMD EPYC).", "r²SCAN relaxation of the glass in our DFT code, 6 runs (115 atoms): 174 to 769 s each on 16 vCPUs (AMD EPYC, Intel Xeon).", "levels of the glass in our DFT code, once with HSE06 and twice with dielectric-dependent PBE0, 6 runs (115 atoms): 509 to 985 s each on 16 vCPUs (AMD EPYC, Intel Xeon).", "melt and quench of the insulator on the channel with PET-MAD, 10 runs (289 atoms): 1,034 to 2,108 s each on 16 vCPUs (AMD EPYC, Intel Xeon).", "r²SCAN relaxation of the stack in our DFT code, 10 runs (385 atoms): 196 to 466 s each on 16 vCPUs (AMD EPYC, Intel Xeon)."]}